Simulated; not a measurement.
{"formula": "Ba2AlBi2", "space_group": "Ibam", "property": "optical response and colour of a metal", "method": {"name": "r²SCAN+rVV10", "program": "dft", "known_error": "In our tests on 21 metals, its reflectance near 633 nm missed the measured one by 4 percentage points in the median, but by 19 to 28 in copper, TiN and AuAl₂, and in an earlier test by 38 in VN."}, "notes": ["The spectrum is that of independent particles, without local fields or spin–orbit coupling. The free electrons' damping isn't calculated, but taken as 0.1 eV. The transitions between bands are smeared by 0.1 eV, and their lifetimes, which would smooth peaks and dips, are left out.", "A reflectance is a flat surface's at normal incidence, and the colour is that of its mirror reflection in daylight. They and ε are means over polarisations. The film is free-standing and has that mean ε, and the sunlight is AM1.5G. The sphere is far smaller than the wavelength, and a value for a range is a mean over photon energy.", "The lowest plasmon is taken as the first energy at which ε₁ rises through zero with an ε₂ under 2, or under 5 if that zero is sharp. The strongest peak of energy loss can lie far higher. Over 8 eV ε₁ often grazes zero, so the plasmon can be many eV wide, and another zero could have counted. Its energy hasn't been tested against measurement."], "values": {"unscreened_plasma_energy_of_free_electrons_eV": 2.18, "least_unscreened_plasma_energy_over_polarisations_eV": 1.81, "polarisation_of_plasmon_and_onset": "along c", "lowest_plasmon_eV": 9.73, "interband_onset_eV": null, "reflectance_percent": {"450 nm": 42, "550 nm": 36, "633 nm": 37, "650 nm": 37}, "permittivity_at_633_nm": {"ε1": 9.9, "ε2": 10}, "interband_ε2": {"0.5 eV": 14, "0.75 eV": 13, "1 eV": 7.6, "1.25 eV": 4.6, "1.5 eV": 6.4, "2 eV": 10, "3 eV": 13, "5 eV": 6.6}, "colour_CIELAB": {"L*": 67, "a*": 2, "b*": -5, "C*": 6}, "sunlight_absorbed_by_an_opaque_piece_percent": 63, "daylight_through_a_10_nm_film_percent": 38, "width_of_hyperbolic_range_eV": 0.0, "absorption_of_a_small_sphere_in_water_um2_per_um3": {"400 to 700 nm": 11, "700 to 1350 nm": 5.4}, "mean_interband_ε2_from_800_to_2500_nm": 8.5}, "structure": {"cell": {"a": 7.337, "b": 14.469, "c": 7.186}, "sites": [["Ba", "8j", 0.1992, 0.3624, 0], ["Al", "4a", 0, 0, 0.25], ["Bi", "8j", 0.2108, 0.1159, 0]], "relaxed_in": "r²SCAN+rVV10", "starting_structure": "a calculated one from the Alexandria database"}, "ground_state": {"method": "r²SCAN+rVV10", "program": "dft", "energy_above_hull_meV_per_atom": 117, "magnetic_order": "none"}, "notes_on_the_results": {"notes": ["The free electrons' plasma energy is 2.18 eV (1.8 along a, 2.0 along b and 2.7 along c). The plasmon is given for light polarised along c, where the crystal conducts best. That polarisation's ε₁ first rises through zero at 0.93 eV, but with an ε₂ of 9.8 that is too damped to count as a plasmon. The lowest zero that is sharp, or has little loss, is the plasmon at 9.73 eV.", "Up to 8 eV, the mean ε₂ of the transitions between bands has a local peak of 14 at 3.2 eV. For light polarised along c, the ε₂ of the transitions between bands is already over 1 at 0.3 eV, the lowest energy that is looked at, so no onset is given. A clear window, in which it stays under 1 just above the plasmon, is looked for only where the plasmon lies under 5 eV.", "At 633 nm, depending on the polarisation, it reflects 35% along a, 36% along b and 40% along c, a contrast of 4 points by the unrounded values.", "Between 0.5 and 5 eV, a small sphere of it in water absorbs with its most prominent peak at 1.02 eV, where its cross-section for each volume is 7.5 μm² per μm³ and ε is 1.7 + 7.7i for the polarisation that absorbs most. By 5 eV that cross-section has risen further, to 81. The sphere's plasmon needs ε₁ near −3.5 and a small ε₂.", "From 3.27 eV to 4.19 eV, ε₁ is negative for one polarisation and positive for another, and that is the widest of several such stretches. But to count as hyperbolic it has to be larger in size than ε₂ in both, and no such range is 0.05 eV wide. Within that stretch it comes nearest at 3.88 eV, where ε is 2.4 + 12i along a, 2.6 + 11i along b and −3.8 + 10i along c."]}, "run_times": {"this_property": ["r²SCAN+rVV10 single point with independent-particle optics (10 atoms, 144 k-points, 36-point k-mesh for the optics, 174 bands, k·p interpolation between the k-points): 99 s on 4 vCPUs (AMD EPYC)."]}}